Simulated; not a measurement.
{"formula": "La4Sb2N2Se", "space_group": "C2/m", "property": "Bader charges", "method": {"name": "r²SCAN+rVV10, with Bader's analysis of the density", "program": "our DFT code", "known_error": "In our tests on over 100 crystals, our DFT code's and VASP's mean charges of an element differed by 0.01 e in the median, and by about 0.3 e at most, in perchlorates, where our DFT code's match a calculation with all the electrons."}, "notes": ["Sites are numbered by element in the order of the structure's list, and are given only where an element's atoms differ by 0.05 e or more.", "A Bader charge is not an oxidation state: in a salt it's usually smaller, and in an alloy it also counts how the atoms share the space.", "Our own script averages the atoms' charges, and gives any maximum of the density on a bond between two like atoms of a non-metal or metalloid to those atoms.", "Electrons between the atoms, as in an electride, count as an atom's unless the density has a maximum there.", "The values leave out spin–orbit coupling."], "caution": "The crystal's structure or ground state is in some doubt; see the notes after the results.", "values": {"mean_charges_e": {"La": 1.74, "Sb": -1.14, "N": -1.67, "Se": -1.35}, "charges_of_unlike_sites_e": {"La1": 1.79, "La2": 1.69}, "mean_basin_volumes_Å3": {"La": 24.4, "Sb": 47.9, "N": 17.1, "Se": 35.0}}, "structure": {"cell": {"a": 15.978, "b": 4.367, "c": 8.581, "beta": 118.79}, "sites": [["La", "4i", 0.2249, 0, 0.1405], ["La", "4i", 0.4784, 0, 0.2271], ["Sb", "4i", 0.1009, 0, 0.5647], ["N", "4i", 0.3241, 0, 0.013], ["Se", "2a", 0, 0, 0]], "relaxed_in": "r²SCAN+rVV10", "starting_structure": "a calculated one from the Alexandria database"}, "ground_state": {"method": "r²SCAN+rVV10", "program": "our DFT code", "energy_above_hull_meV_per_atom": 44, "magnetic_order": "none"}, "notes_on_the_results": {"notes": ["The remaining notes are on the crystal's structure and ground state.", "The ground state's bands, in r²SCAN+rVV10, touch or overlap only slightly, and that functional can close a real gap."]}, "run_times": {"this_property": ["Our DFT code, r²SCAN+rVV10 single point with Bader charges (9 atoms, 384 k-points): 20 s on 16 vCPUs (AMD EPYC)."]}}